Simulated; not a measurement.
{"material": "amorphous Zn₀.₉Al₀.₁O₁.₀₅ on 4H-SiC", "family": "amorphous insulators on GaN and silicon carbide", "design": {"channel": "4H-SiC", "host": "Zn", "guest": "Al", "share": 0.1, "nitrogen": 0}, "what": "one periodic stack of amorphous Zn₀.₉Al₀.₁O₁.₀₅ and 4H-SiC(0001), with two interfaces", "formula": "Al6Zn57C120H24O78Si120", "method": "Quenched from the melt with the learned potential PET-MAD, and partly relaxed in r²SCAN with the channel's inner planes held. The barriers use this stack's line-up, HSE06 edges for the channel, and dielectric-dependent PBE0 edges for the vibrating glass. The channel is two mirrored halves, whose backs are capped with hydrogen and face each other across a gap.", "check_against_measurements": {"summary": "Barriers for holes were compared with 18 photoemission values from three groups, mostly of simple oxides on GaN. A change of insulator within one group's values was 0.63 eV off, against 1.03 eV for predicting no change, but among the metal oxides alone it was hardly better than predicting no change. Barriers for electrons failed the same check (1.6 eV off, no better than no change), and oxynitrides, the interface's own dipole and the other properties are unchecked.", "properties": {"barrier for holes": {"bar": "missed, with an error in a change of 0.63 eV, where 0.5 was allowed and predicting no change gives 1.03", "least_change_taken_as_resolved": "0.65 eV"}}, "failed": {"barrier for electrons": "an error in a change of 1.63 eV, against a bar of 0.50 and 1.60 for predicting no change"}}, "known_limit": "Against 12 measured cases on GaN and SiC, ten of this method's conduction edges were within about 0.8 eV, as often high as low. MgO's was about 3 eV too low, and that of an oxide of Al and Ti 1.5 eV too high. So a change in the barrier for electrons between insulators was no better than predicting none.", "caveats": ["By our own rule, a cell is partly crystallised if its cations' strongest Bragg peak is over half a perfect crystal's. Glassy ones have 0.15 to 0.4 of it, and some lie between.", "The hybrid's gaps of these glasses can miss those of real films by about 2 eV either way. Silica's is 9.9 eV against a measured 8.9 (Afanas'ev and Stesmans, 2000), and MgO's barriers on GaN are 2.3 eV for holes and 0.1 for electrons, against a measured 1.2 and 2.8 (Supardan and colleagues, 2019)."], "quench_ps": 15.0, "partly_crystallised": false, "strongest_bragg_peak_of_the_cations": 0.345, "barriers_ev": {"electrons": -1.267, "holes": 1.472}, "r2scan_gap_at_one_k_point_ev": 1.399, "largest_force_left_ev_angstrom": 0.099, "structure_from_learned_potential": {"lattice_angstrom": [[9.228, 5.328, 0.0], [-9.228, 5.328, 0.0], [0.0, 0.0, 48.173]], "sites_fractional": [["Si", 0.0034, 0.5079, 0.5687], ["Si", 0.17, 0.8398, 0.5696], ["Si", 0.0016, 0.0042, 0.5693], ["Si", 0.1653, 0.335, 0.569], ["Si", 0.336, 0.6707, 0.5694], ["Si", 0.3374, 0.173, 0.5706], ["Si", 0.5019, 0.5039, 0.5682], ["Si", 0.6678, 0.8366, 0.5693], ["Si", 0.5043, 0.0078, 0.5694], ["Si", 0.6703, 0.3369, 0.569], ["Si", 0.8386, 0.6733, 0.569], ["Si", 0.8339, 0.1725, 0.5684], ["C", 0.1707, 0.6727, 0.5561], ["C", 0.3366, 0.0057, 0.5565], ["C", 0.1692, 0.1702, 0.5565], ["C", 0.3338, 0.5027, 0.556], ["C", 0.502, 0.838, 0.5566], ["C", 0.5033, 0.3375, 0.5561], ["C", 0.6697, 0.6714, 0.5561], ["C", 0.8338, 0.004, 0.5563], ["C", 0.6686, 0.1711, 0.5553], ["C", 0.8353, 0.5049, 0.556], ["C", 0.0033, 0.8383, 0.5559], ["C", 0.0007, 0.338, 0.5558], ["Si", 0.1675, 0.6678, 0.5168], ["Si", 0.3337, 0.001, 0.5171], ["Si", 0.1673, 0.1671, 0.5171], ["Si", 0.3331, 0.5003, 0.5168], ["Si", 0.5002, 0.8341, 0.517], ["Si", 0.5003, 0.3336, 0.5169], ["Si", 0.6673, 0.6676, 0.5167], ["Si", 0.8332, 0.0005, 0.5169], ["Si", 0.6667, 0.1673, 0.5165], ["Si", 0.8334, 0.5008, 0.5167], ["Si", 0.0007, 0.8342, 0.5168], ["Si", 0.0, 0.3341, 0.5167], ["C", 0.1667, 0.5, 0.5037], ["C", 0.3333, 0.8333, 0.5037], ["C", 0.1667, 1.0, 0.5037], ["C", 0.3333, 0.3333, 0.5037], ["C", 0.5, 0.6667, 0.5037], ["C", 0.5, 0.1667, 0.5037], ["C", 0.6667, 0.5, 0.5037], ["C", 0.8333, 0.8333, 0.5037], ["C", 0.6667, 1.0, 0.5037], ["C", 0.8333, 0.3333, 0.5037], ["C", 0.0, 0.6667, 0.5037], ["C", 0.0, 0.1667, 0.5037], ["Si", 0.1667, 0.5, 0.4643], ["Si", 0.3333, 0.8333, 0.4643], ["Si", 0.1667, 1.0, 0.4643], ["Si", 0.3333, 0.3333, 0.4643], ["Si", 0.5, 0.6667, 0.4643], ["Si", 0.5, 0.1667, 0.4643], ["Si", 0.6667, 0.5, 0.4643], ["Si", 0.8333, 0.8333, 0.4643], ["Si", 0.6667, 1.0, 0.4643], ["Si", 0.8333, 0.3333, 0.4643], ["Si", 0.0, 0.6667, 0.4643], ["Si", 0.0, 0.1667, 0.4643], ["C", 0.1667, 0.6667, 0.4512], ["C", 0.3333, 0.0, 0.4512], ["C", 0.1667, 0.1667, 0.4512], ["C", 0.3333, 0.5, 0.4512], ["C", 0.5, 0.8333, 0.4512], ["C", 0.5, 0.3333, 0.4512], ["C", 0.6667, 0.6667, 0.4512], ["C", 0.8333, 0.0, 0.4512], ["C", 0.6667, 0.1667, 0.4512], ["C", 0.8333, 0.5, 0.4512], ["C", 0.0, 0.8333, 0.4512], ["C", 0.0, 0.3333, 0.4512], ["Si", 0.1667, 0.6667, 0.4121], ["Si", 0.3333, 0.0, 0.4121], ["Si", 0.1667, 0.1667, 0.4121], ["Si", 0.3333, 0.5, 0.4121], ["Si", 0.5, 0.8333, 0.4121], ["Si", 0.5, 0.3333, 0.4121], ["Si", 0.6667, 0.6667, 0.4121], ["Si", 0.8333, 0.0, 0.4121], ["Si", 0.6667, 0.1667, 0.4121], ["Si", 0.8333, 0.5, 0.4121], ["Si", 0.0, 0.8333, 0.4121], ["Si", 0.0, 0.3333, 0.4121], ["C", 1.0, 0.5, 0.3991], ["C", 0.1667, 0.8333, 0.3991], ["C", 0.0, 0.0, 0.3991], ["C", 0.1667, 0.3333, 0.3991], ["C", 0.3333, 0.6667, 0.3991], ["C", 0.3333, 0.1667, 0.3991], ["C", 0.5, 0.5, 0.3991], ["C", 0.6667, 0.8333, 0.3991], ["C", 0.5, 1.0, 0.3991], ["C", 0.6667, 0.3333, 0.3991], ["C", 0.8333, 0.6667, 0.3991], ["C", 0.8333, 0.1667, 0.3991], ["Si", 1.0, 0.5, 0.3598], ["Si", 0.1667, 0.8333, 0.3598], ["Si", 0.0, 0.0, 0.3598], ["Si", 0.1667, 0.3333, 0.3598], ["Si", 0.3333, 0.6667, 0.3598], ["Si", 0.3333, 0.1667, 0.3598], ["Si", 0.5, 0.5, 0.3598], ["Si", 0.6667, 0.8333, 0.3598], ["Si", 0.5, 1.0, 0.3598], ["Si", 0.6667, 0.3333, 0.3598], ["Si", 0.8333, 0.6667, 0.3598], ["Si", 0.8333, 0.1667, 0.3598], ["C", 0.1667, 0.6667, 0.3467], ["C", 0.3333, 0.0, 0.3467], ["C", 0.1667, 0.1667, 0.3467], ["C", 0.3333, 0.5, 0.3467], ["C", 0.5, 0.8333, 0.3467], ["C", 0.5, 0.3333, 0.3467], ["C", 0.6667, 0.6667, 0.3467], ["C", 0.8333, 0.0, 0.3467], ["C", 0.6667, 0.1667, 0.3467], ["C", 0.8333, 0.5, 0.3467], ["C", 0.0, 0.8333, 0.3467], ["C", 0.0, 0.3333, 0.3467], ["H", 0.1667, 0.6667, 0.3245], ["H", 0.3333, 0.0, 0.3245], ["H", 0.1667, 0.1667, 0.3245], ["H", 0.3333, 0.5, 0.3245], ["H", 0.5, 0.8333, 0.3245], ["H", 0.5, 0.3333, 0.3245], ["H", 0.6667, 0.6667, 0.3245], ["H", 0.8333, 0.0, 0.3245], ["H", 0.6667, 0.1667, 0.3245], ["H", 0.8333, 0.5, 0.3245], ["H", 0.0, 0.8333, 0.3245], ["H", 0.0, 0.3333, 0.3245], ["Si", 0.9956, 0.5005, 0.0], ["Si", 0.1621, 0.8306, 0.9999], ["Si", 0.994, 0.9967, 0.9992], ["Si", 0.1611, 0.3303, 0.0001], ["Si", 0.3316, 0.6658, 1.0], ["Si", 0.33, 0.1635, 0.9996], ["Si", 0.4934, 0.4959, 0.0003], ["Si", 0.6642, 0.8339, 0.0011], ["Si", 0.494, 0.9979, 0.9991], ["Si", 0.6634, 0.3283, 0.0009], ["Si", 0.8249, 0.6622, 0.0017], ["Si", 0.8284, 0.164, 0.0004], ["C", 0.1645, 0.6653, 0.0129], ["C", 0.3285, 0.9974, 0.0128], ["C", 0.1624, 0.1639, 0.0122], ["C", 0.3285, 0.4971, 0.0129], ["C", 0.4962, 0.8327, 0.0128], ["C", 0.4965, 0.3311, 0.0129], ["C", 0.6595, 0.6633, 0.0136], ["C", 0.8316, 0.9994, 0.0136], ["C", 0.6618, 0.1621, 0.0133], ["C", 0.8294, 0.4976, 0.0135], ["C", 0.9947, 0.8306, 0.0126], ["C", 0.9963, 0.333, 0.0126], ["Si", 0.1666, 0.6666, 0.0522], ["Si", 0.3327, 0.9996, 0.0521], ["Si", 0.1658, 0.166, 0.0519], ["Si", 0.3325, 0.4995, 0.0523], ["Si", 0.4992, 0.8335, 0.0521], ["Si", 0.4993, 0.333, 0.0522], ["Si", 0.6652, 0.6659, 0.0526], ["Si", 0.8334, 0.0001, 0.0524], ["Si", 0.6656, 0.1655, 0.0523], ["Si", 0.8329, 0.4996, 0.0526], ["Si", 0.9993, 0.8333, 0.0522], ["Si", 0.9996, 0.3335, 0.0522], ["C", 0.1667, 0.5, 0.0652], ["C", 0.3333, 0.8333, 0.0652], ["C", 0.1667, 1.0, 0.0652], ["C", 0.3333, 0.3333, 0.0652], ["C", 0.5, 0.6667, 0.0652], ["C", 0.5, 0.1667, 0.0652], ["C", 0.6667, 0.5, 0.0652], ["C", 0.8333, 0.8333, 0.0652], ["C", 0.6667, 1.0, 0.0652], ["C", 0.8333, 0.3333, 0.0652], ["C", 0.0, 0.6667, 0.0652], ["C", 0.0, 0.1667, 0.0652], ["Si", 0.1667, 0.5, 0.1045], ["Si", 0.3333, 0.8333, 0.1045], ["Si", 0.1667, 1.0, 0.1045], ["Si", 0.3333, 0.3333, 0.1045], ["Si", 0.5, 0.6667, 0.1045], ["Si", 0.5, 0.1667, 0.1045], ["Si", 0.6667, 0.5, 0.1045], ["Si", 0.8333, 0.8333, 0.1045], ["Si", 0.6667, 1.0, 0.1045], ["Si", 0.8333, 0.3333, 0.1045], ["Si", 0.0, 0.6667, 0.1045], ["Si", 0.0, 0.1667, 0.1045], ["C", 0.1667, 0.6667, 0.1176], ["C", 0.3333, 0.0, 0.1176], ["C", 0.1667, 0.1667, 0.1176], ["C", 0.3333, 0.5, 0.1176], ["C", 0.5, 0.8333, 0.1176], ["C", 0.5, 0.3333, 0.1176], ["C", 0.6667, 0.6667, 0.1176], ["C", 0.8333, 0.0, 0.1176], ["C", 0.6667, 0.1667, 0.1176], ["C", 0.8333, 0.5, 0.1176], ["C", 0.0, 0.8333, 0.1176], ["C", 0.0, 0.3333, 0.1176], ["Si", 0.1667, 0.6667, 0.1568], ["Si", 0.3333, 0.0, 0.1568], ["Si", 0.1667, 0.1667, 0.1568], ["Si", 0.3333, 0.5, 0.1568], ["Si", 0.5, 0.8333, 0.1568], ["Si", 0.5, 0.3333, 0.1568], ["Si", 0.6667, 0.6667, 0.1568], ["Si", 0.8333, 0.0, 0.1568], ["Si", 0.6667, 0.1667, 0.1568], ["Si", 0.8333, 0.5, 0.1568], ["Si", 0.0, 0.8333, 0.1568], ["Si", 0.0, 0.3333, 0.1568], ["C", 1.0, 0.5, 0.1698], ["C", 0.1667, 0.8333, 0.1698], ["C", 0.0, 0.0, 0.1698], ["C", 0.1667, 0.3333, 0.1698], ["C", 0.3333, 0.6667, 0.1698], ["C", 0.3333, 0.1667, 0.1698], ["C", 0.5, 0.5, 0.1698], ["C", 0.6667, 0.8333, 0.1698], ["C", 0.5, 1.0, 0.1698], ["C", 0.6667, 0.3333, 0.1698], ["C", 0.8333, 0.6667, 0.1698], ["C", 0.8333, 0.1667, 0.1698], ["Si", 1.0, 0.5, 0.2091], ["Si", 0.1667, 0.8333, 0.2091], ["Si", 0.0, 0.0, 0.2091], ["Si", 0.1667, 0.3333, 0.2091], ["Si", 0.3333, 0.6667, 0.2091], ["Si", 0.3333, 0.1667, 0.2091], ["Si", 0.5, 0.5, 0.2091], ["Si", 0.6667, 0.8333, 0.2091], ["Si", 0.5, 1.0, 0.2091], ["Si", 0.6667, 0.3333, 0.2091], ["Si", 0.8333, 0.6667, 0.2091], ["Si", 0.8333, 0.1667, 0.2091], ["C", 0.1667, 0.6667, 0.2222], ["C", 0.3333, 0.0, 0.2222], ["C", 0.1667, 0.1667, 0.2222], ["C", 0.3333, 0.5, 0.2222], ["C", 0.5, 0.8333, 0.2222], ["C", 0.5, 0.3333, 0.2222], ["C", 0.6667, 0.6667, 0.2222], ["C", 0.8333, 0.0, 0.2222], ["C", 0.6667, 0.1667, 0.2222], ["C", 0.8333, 0.5, 0.2222], ["C", 0.0, 0.8333, 0.2222], ["C", 0.0, 0.3333, 0.2222], ["H", 0.1667, 0.6667, 0.2444], ["H", 0.3333, 0.0, 0.2444], ["H", 0.1667, 0.1667, 0.2444], ["H", 0.3333, 0.5, 0.2444], ["H", 0.5, 0.8333, 0.2444], ["H", 0.5, 0.3333, 0.2444], ["H", 0.6667, 0.6667, 0.2444], ["H", 0.8333, 0.0, 0.2444], ["H", 0.6667, 0.1667, 0.2444], ["H", 0.8333, 0.5, 0.2444], ["H", 0.0, 0.8333, 0.2444], ["H", 0.0, 0.3333, 0.2444], ["O", 0.3356, 0.6597, 0.9657], ["O", 0.7135, 0.3839, 0.8532], ["Al", 0.3395, 0.2941, 0.7162], ["O", 0.1562, 0.3284, 0.9653], ["Zn", 0.5481, 0.356, 0.834], ["O", 0.029, 0.7701, 0.8005], ["O", 0.7946, 0.6588, 0.7246], ["O", 0.5485, 0.741, 0.6684], ["Zn", 0.6628, 0.1586, 0.9463], ["O", 0.6045, 0.8317, 0.7373], ["O", 0.6832, 0.0345, 0.6461], ["Zn", 0.504, 0.6851, 0.946], ["Zn", 0.6953, 0.9675, 0.8182], ["Zn", 0.3212, 0.4945, 0.6221], ["O", 0.2453, 0.6476, 0.7605], ["Al", 0.9653, 0.8097, 0.7324], ["Zn", 0.2997, 0.3798, 0.8433], ["O", 0.0583, 0.6508, 0.8621], ["Zn", 0.2756, 0.1094, 0.8179], ["O", 0.2632, 0.8033, 0.7065], ["Zn", 0.5745, 0.6706, 0.8042], ["O", 0.3515, 0.1823, 0.6044], ["O", 0.4999, 0.8081, 0.8034], ["Zn", 0.3937, 0.8272, 0.8334], ["O", 0.249, 0.2687, 0.9079], ["O", 0.8116, 0.6539, 0.9674], ["Zn", 0.8199, 0.8268, 0.945], ["Zn", 0.259, 0.1994, 0.655], ["Zn", 0.9855, 0.4958, 0.6717], ["O", 0.3938, 0.7307, 0.8658], ["Zn", 0.1564, 0.8415, 0.6759], ["O", 0.8447, 0.6806, 0.6033], ["Zn", 0.6754, 0.6745, 0.6232], ["Zn", 0.3144, 0.9892, 0.9441], ["O", 0.9919, 0.0021, 0.6029], ["O", 0.7106, 0.6852, 0.8662], ["O", 0.1847, 0.2364, 0.694], ["Zn", 0.7959, 0.9884, 0.7406], ["O", 0.6659, 0.3229, 0.9671], ["Zn", 0.8773, 0.2584, 0.7166], ["Zn", 0.518, 0.102, 0.787], ["O", 0.7287, 0.9609, 0.8601], ["O", 0.669, 0.5294, 0.6483], ["Zn", 0.3115, 0.9841, 0.7243], ["O", 0.531, 0.1892, 0.6486], ["O", 0.007, 0.5199, 0.6026], ["O", 0.3381, 0.8336, 0.6505], ["O", 0.9156, 0.4472, 0.802], ["Zn", 0.5186, 0.3506, 0.6262], ["Zn", 0.3488, 0.0122, 0.6278], ["O", 0.4875, 0.0044, 0.9651], ["O", 0.8875, 0.9251, 0.6561], ["O", 0.9979, 0.5134, 0.9658], ["O", 0.9581, 0.1783, 0.907], ["O", 0.4677, 0.2417, 0.7983], ["Zn", 0.0114, 0.8678, 0.6294], ["O", 0.9408, 0.9326, 0.7534], ["Zn", 0.6475, 0.47, 0.949], ["O", 0.1477, 0.4912, 0.6514], ["O", 0.7131, 0.2896, 0.7138], ["O", 0.3627, 0.402, 0.6528], ["O", 0.1628, 0.491, 0.9101], ["Zn", 0.2185, 0.8384, 0.7812], ["Zn", 0.7961, 0.4894, 0.7167], ["O", 0.2747, 0.3078, 0.7501], ["O", 0.3308, 0.162, 0.9655], ["O", 0.9037, 0.7269, 0.916], ["O", 0.9826, 0.9937, 0.9648], ["Zn", 0.0006, 0.3536, 0.6231], ["Zn", 0.158, 0.5084, 0.9479], ["O", 0.055, 0.7185, 0.7466], ["Zn", 0.9531, 0.9031, 0.7936], ["O", 0.6766, 0.3312, 0.6032], ["Zn", 0.8596, 0.8731, 0.8512], ["Zn", 0.5098, 0.8569, 0.6294], ["Zn", 0.5676, 0.2187, 0.6866], ["Zn", 0.2483, 0.1126, 0.8845], ["O", 0.6654, 0.1646, 0.9074], ["O", 0.2724, 0.5662, 0.7102], ["Zn", 0.1746, 0.683, 0.6272], ["Zn", 0.1107, 0.8221, 0.8374], ["O", 0.3059, 0.9324, 0.8199], ["Zn", 0.9764, 0.1546, 0.9455], ["O", 0.9227, 0.2007, 0.7552], ["O", 0.1717, 0.845, 0.6036], ["O", 0.6417, 0.4579, 0.9102], ["O", 0.4856, 0.4901, 0.9653], ["Al", 0.1267, 0.3228, 0.8958], ["O", 0.8548, 0.0736, 0.703], ["O", 0.4665, 0.4787, 0.8212], ["O", 0.1489, 0.3831, 0.8611], ["O", 0.0553, 0.9326, 0.8621], ["O", 0.486, 0.4712, 0.7104], ["O", 0.8252, 0.1637, 0.9666], ["Zn", 0.8592, 0.2678, 0.7854], ["Zn", 0.9745, 0.5971, 0.778], ["O", 0.6649, 0.8322, 0.6042], ["O", 0.1903, 0.005, 0.6517], ["O", 0.5017, 0.5079, 0.6023], ["Zn", 0.9869, 0.674, 0.9473], ["Zn", 0.8387, 0.0138, 0.6244], ["O", 0.013, 0.6767, 0.6534], ["Zn", 0.7195, 0.9307, 0.6763], ["O", 0.3413, 0.6715, 0.6039], ["Al", 0.6822, 0.1877, 0.6289], ["O", 0.389, 0.963, 0.7603], ["O", 0.5187, 0.0231, 0.6036], ["Zn", 0.0716, 0.8089, 0.8913], ["O", 0.837, 0.3447, 0.647], ["Al", 0.7254, 0.6385, 0.8996], ["Zn", 0.8384, 0.523, 0.6293], ["O", 0.2445, 0.9635, 0.9076], ["Zn", 0.3824, 0.7459, 0.6836], ["O", 0.6419, 0.7278, 0.9172], ["Zn", 0.4306, 0.3784, 0.7808], ["O", 0.1575, 0.8279, 0.9659], ["Zn", 0.3162, 0.3078, 0.9444], ["O", 0.4014, 0.1729, 0.7105], ["O", 0.113, 0.1003, 0.7999], ["O", 0.0845, 0.921, 0.707], ["Zn", 0.4586, 0.8129, 0.763], ["O", 0.347, 0.2243, 0.8523], ["Zn", 0.7745, 0.096, 0.8884], ["Zn", 0.0124, 0.0364, 0.6877], ["O", 0.9912, 0.4922, 0.7124], ["Zn", 0.1966, 0.5875, 0.8737], ["Zn", 0.5788, 0.7598, 0.8735], ["Zn", 0.0841, 0.1636, 0.7642], ["Al", 0.1616, 0.6404, 0.7269], ["O", 0.6892, 0.1239, 0.8022], ["Zn", 0.9026, 0.4989, 0.8396], ["Zn", 0.3218, 0.5201, 0.7472], ["O", 0.8298, 0.1791, 0.603], ["O", 0.6669, 0.834, 0.9676], ["Zn", 0.6113, 0.652, 0.7325], ["O", 0.1558, 0.3369, 0.6029], ["Zn", 0.6683, 0.3199, 0.8896], ["Zn", 0.543, 0.5538, 0.674], ["O", 0.5059, 0.5723, 0.7676], ["O", 0.7735, 0.8364, 0.8129], ["Zn", 0.2192, 0.424, 0.6808]]}, "structure_after_r2scan": {"lattice_angstrom": [[9.228, 5.328, 0.0], [-9.228, 5.328, 0.0], [0.0, 0.0, 48.173]], "sites_fractional": [["Si", 0.0026, 0.5036, 0.5683], ["Si", 0.1696, 0.8358, 0.569], ["Si", 0.0019, 0.002, 0.5689], ["Si", 0.1653, 0.3317, 0.5685], ["Si", 0.3355, 0.6668, 0.5689], ["Si", 0.3364, 0.1692, 0.5704], ["Si", 0.5019, 0.501, 0.5682], ["Si", 0.6674, 0.8326, 0.5689], ["Si", 0.504, 0.0041, 0.5688], ["Si", 0.6701, 0.3334, 0.5688], ["Si", 0.8383, 0.67, 0.5689], ["Si", 0.8331, 0.1682, 0.5679], ["C", 0.17, 0.669, 0.5559], ["C", 0.3361, 0.0026, 0.5564], ["C", 0.1693, 0.1675, 0.5562], ["C", 0.334, 0.4998, 0.5558], ["C", 0.5017, 0.8348, 0.5564], ["C", 0.5028, 0.3344, 0.5563], ["C", 0.6696, 0.6681, 0.5559], ["C", 0.8336, 0.0007, 0.556], ["C", 0.6682, 0.168, 0.5551], ["C", 0.8349, 0.5018, 0.556], ["C", 0.003, 0.8356, 0.5558], ["C", 0.0002, 0.3346, 0.5556], ["Si", 0.1674, 0.6671, 0.5167], ["Si", 0.3337, 0.0006, 0.5171], ["Si", 0.1675, 0.1666, 0.517], ["Si", 0.3331, 0.4998, 0.5167], ["Si", 0.5001, 0.8336, 0.5169], ["Si", 0.5002, 0.3331, 0.5169], ["Si", 0.6674, 0.6669, 0.5167], ["Si", 0.8331, 0.9999, 0.5168], ["Si", 0.6667, 0.1669, 0.5164], ["Si", 0.8333, 0.5003, 0.5167], ["Si", 0.0006, 0.8337, 0.5168], ["Si", 0.9999, 0.3335, 0.5166], ["C", 0.1667, 0.5, 0.5037], ["C", 0.3333, 0.8333, 0.5037], ["C", 0.1667, 1.0, 0.5037], ["C", 0.3333, 0.3333, 0.5037], ["C", 0.5, 0.6667, 0.5037], ["C", 0.5, 0.1667, 0.5037], ["C", 0.6667, 0.5, 0.5037], ["C", 0.8333, 0.8333, 0.5037], ["C", 0.6667, 1.0, 0.5037], ["C", 0.8333, 0.3333, 0.5037], ["C", 0.0, 0.6667, 0.5037], ["C", 0.0, 0.1667, 0.5037], ["Si", 0.1667, 0.5, 0.4643], ["Si", 0.3333, 0.8333, 0.4643], ["Si", 0.1667, 1.0, 0.4643], ["Si", 0.3333, 0.3333, 0.4643], ["Si", 0.5, 0.6667, 0.4643], ["Si", 0.5, 0.1667, 0.4643], ["Si", 0.6667, 0.5, 0.4643], ["Si", 0.8333, 0.8333, 0.4643], ["Si", 0.6667, 1.0, 0.4643], ["Si", 0.8333, 0.3333, 0.4643], ["Si", 0.0, 0.6667, 0.4643], ["Si", 0.0, 0.1667, 0.4643], ["C", 0.1667, 0.6667, 0.4512], ["C", 0.3333, 0.0, 0.4512], ["C", 0.1667, 0.1667, 0.4512], ["C", 0.3333, 0.5, 0.4512], ["C", 0.5, 0.8333, 0.4512], ["C", 0.5, 0.3333, 0.4512], ["C", 0.6667, 0.6667, 0.4512], ["C", 0.8333, 0.0, 0.4512], ["C", 0.6667, 0.1667, 0.4512], ["C", 0.8333, 0.5, 0.4512], ["C", 0.0, 0.8333, 0.4512], ["C", 0.0, 0.3333, 0.4512], ["Si", 0.1667, 0.6667, 0.4121], ["Si", 0.3333, 0.0, 0.4121], ["Si", 0.1667, 0.1667, 0.4121], ["Si", 0.3333, 0.5, 0.4121], ["Si", 0.5, 0.8333, 0.4121], ["Si", 0.5, 0.3333, 0.4121], ["Si", 0.6667, 0.6667, 0.4121], ["Si", 0.8333, 0.0, 0.4121], ["Si", 0.6667, 0.1667, 0.4121], ["Si", 0.8333, 0.5, 0.4121], ["Si", 0.0, 0.8333, 0.4121], ["Si", 0.0, 0.3333, 0.4121], ["C", 1.0, 0.5, 0.3991], ["C", 0.1667, 0.8333, 0.3991], ["C", 0.0, 0.0, 0.3991], ["C", 0.1667, 0.3333, 0.3991], ["C", 0.3333, 0.6667, 0.3991], ["C", 0.3333, 0.1667, 0.3991], ["C", 0.5, 0.5, 0.3991], ["C", 0.6667, 0.8333, 0.3991], ["C", 0.5, 1.0, 0.3991], ["C", 0.6667, 0.3333, 0.3991], ["C", 0.8333, 0.6667, 0.3991], ["C", 0.8333, 0.1667, 0.3991], ["Si", 1.0, 0.5, 0.3598], ["Si", 0.1667, 0.8333, 0.3598], ["Si", 0.0, 0.0, 0.3598], ["Si", 0.1667, 0.3333, 0.3598], ["Si", 0.3333, 0.6667, 0.3598], ["Si", 0.3333, 0.1667, 0.3598], ["Si", 0.5, 0.5, 0.3598], ["Si", 0.6667, 0.8333, 0.3598], ["Si", 0.5, 1.0, 0.3598], ["Si", 0.6667, 0.3333, 0.3598], ["Si", 0.8333, 0.6667, 0.3598], ["Si", 0.8333, 0.1667, 0.3598], ["C", 0.1667, 0.6667, 0.3467], ["C", 0.3333, 0.0, 0.3467], ["C", 0.1667, 0.1667, 0.3467], ["C", 0.3333, 0.5, 0.3467], ["C", 0.5, 0.8333, 0.3467], ["C", 0.5, 0.3333, 0.3467], ["C", 0.6667, 0.6667, 0.3467], ["C", 0.8333, 0.0, 0.3467], ["C", 0.6667, 0.1667, 0.3467], ["C", 0.8333, 0.5, 0.3467], ["C", 0.0, 0.8333, 0.3467], ["C", 0.0, 0.3333, 0.3467], ["H", 0.1667, 0.6667, 0.3245], ["H", 0.3333, 0.0, 0.3245], ["H", 0.1667, 0.1667, 0.3245], ["H", 0.3333, 0.5, 0.3245], ["H", 0.5, 0.8333, 0.3245], ["H", 0.5, 0.3333, 0.3245], ["H", 0.6667, 0.6667, 0.3245], ["H", 0.8333, 0.0, 0.3245], ["H", 0.6667, 0.1667, 0.3245], ["H", 0.8333, 0.5, 0.3245], ["H", 0.0, 0.8333, 0.3245], ["H", 0.0, 0.3333, 0.3245], ["Si", 0.9969, 0.5007, 0.9997], ["Si", 0.164, 0.8307, 0.9999], ["Si", 0.9961, 0.9968, 0.9994], ["Si", 0.1625, 0.3305, 0.0005], ["Si", 0.3332, 0.6656, 0.9995], ["Si", 0.3315, 0.1639, 0.0001], ["Si", 0.4967, 0.4969, 0.0006], ["Si", 0.666, 0.8348, 0.0008], ["Si", 0.4969, 0.9982, 0.9992], ["Si", 0.6644, 0.3276, 0.0007], ["Si", 0.8271, 0.6626, 0.0014], ["Si", 0.8307, 0.1645, 0.0004], ["C", 0.166, 0.6651, 0.0126], ["C", 0.3305, 0.9975, 0.0128], ["C", 0.1638, 0.1641, 0.0125], ["C", 0.3305, 0.4975, 0.0128], ["C", 0.4976, 0.8324, 0.0126], ["C", 0.4984, 0.3314, 0.013], ["C", 0.6623, 0.6647, 0.0134], ["C", 0.8331, 0.9997, 0.0135], ["C", 0.6639, 0.1624, 0.0133], ["C", 0.8303, 0.4974, 0.0132], ["C", 0.9966, 0.8305, 0.0126], ["C", 0.9976, 0.3335, 0.0126], ["Si", 0.1668, 0.6664, 0.052], ["Si", 0.3329, 0.9994, 0.0521], ["Si", 0.1659, 0.1659, 0.0521], ["Si", 0.3328, 0.4996, 0.0522], ["Si", 0.4993, 0.8334, 0.0521], ["Si", 0.4997, 0.333, 0.0523], ["Si", 0.6657, 0.6661, 0.0525], ["Si", 0.8335, 0.0001, 0.0524], ["Si", 0.666, 0.1655, 0.0523], ["Si", 0.833, 0.4994, 0.0524], ["Si", 0.9995, 0.8331, 0.0521], ["Si", 0.9996, 0.3336, 0.0521], ["C", 0.1667, 0.5, 0.0652], ["C", 0.3333, 0.8333, 0.0652], ["C", 0.1667, 1.0, 0.0652], ["C", 0.3333, 0.3333, 0.0652], ["C", 0.5, 0.6667, 0.0652], ["C", 0.5, 0.1667, 0.0652], ["C", 0.6667, 0.5, 0.0652], ["C", 0.8333, 0.8333, 0.0652], ["C", 0.6667, 1.0, 0.0652], ["C", 0.8333, 0.3333, 0.0652], ["C", 0.0, 0.6667, 0.0652], ["C", 0.0, 0.1667, 0.0652], ["Si", 0.1667, 0.5, 0.1045], ["Si", 0.3333, 0.8333, 0.1045], ["Si", 0.1667, 1.0, 0.1045], ["Si", 0.3333, 0.3333, 0.1045], ["Si", 0.5, 0.6667, 0.1045], ["Si", 0.5, 0.1667, 0.1045], ["Si", 0.6667, 0.5, 0.1045], ["Si", 0.8333, 0.8333, 0.1045], ["Si", 0.6667, 1.0, 0.1045], ["Si", 0.8333, 0.3333, 0.1045], ["Si", 0.0, 0.6667, 0.1045], ["Si", 0.0, 0.1667, 0.1045], ["C", 0.1667, 0.6667, 0.1176], ["C", 0.3333, 0.0, 0.1176], ["C", 0.1667, 0.1667, 0.1176], ["C", 0.3333, 0.5, 0.1176], ["C", 0.5, 0.8333, 0.1176], ["C", 0.5, 0.3333, 0.1176], ["C", 0.6667, 0.6667, 0.1176], ["C", 0.8333, 0.0, 0.1176], ["C", 0.6667, 0.1667, 0.1176], ["C", 0.8333, 0.5, 0.1176], ["C", 0.0, 0.8333, 0.1176], ["C", 0.0, 0.3333, 0.1176], ["Si", 0.1667, 0.6667, 0.1568], ["Si", 0.3333, 0.0, 0.1568], ["Si", 0.1667, 0.1667, 0.1568], ["Si", 0.3333, 0.5, 0.1568], ["Si", 0.5, 0.8333, 0.1568], ["Si", 0.5, 0.3333, 0.1568], ["Si", 0.6667, 0.6667, 0.1568], ["Si", 0.8333, 0.0, 0.1568], ["Si", 0.6667, 0.1667, 0.1568], ["Si", 0.8333, 0.5, 0.1568], ["Si", 0.0, 0.8333, 0.1568], ["Si", 0.0, 0.3333, 0.1568], ["C", 1.0, 0.5, 0.1698], ["C", 0.1667, 0.8333, 0.1698], ["C", 0.0, 0.0, 0.1698], ["C", 0.1667, 0.3333, 0.1698], ["C", 0.3333, 0.6667, 0.1698], ["C", 0.3333, 0.1667, 0.1698], ["C", 0.5, 0.5, 0.1698], ["C", 0.6667, 0.8333, 0.1698], ["C", 0.5, 1.0, 0.1698], ["C", 0.6667, 0.3333, 0.1698], ["C", 0.8333, 0.6667, 0.1698], ["C", 0.8333, 0.1667, 0.1698], ["Si", 1.0, 0.5, 0.2091], ["Si", 0.1667, 0.8333, 0.2091], ["Si", 0.0, 0.0, 0.2091], ["Si", 0.1667, 0.3333, 0.2091], ["Si", 0.3333, 0.6667, 0.2091], ["Si", 0.3333, 0.1667, 0.2091], ["Si", 0.5, 0.5, 0.2091], ["Si", 0.6667, 0.8333, 0.2091], ["Si", 0.5, 1.0, 0.2091], ["Si", 0.6667, 0.3333, 0.2091], ["Si", 0.8333, 0.6667, 0.2091], ["Si", 0.8333, 0.1667, 0.2091], ["C", 0.1667, 0.6667, 0.2222], ["C", 0.3333, 0.0, 0.2222], ["C", 0.1667, 0.1667, 0.2222], ["C", 0.3333, 0.5, 0.2222], ["C", 0.5, 0.8333, 0.2222], ["C", 0.5, 0.3333, 0.2222], ["C", 0.6667, 0.6667, 0.2222], ["C", 0.8333, 0.0, 0.2222], ["C", 0.6667, 0.1667, 0.2222], ["C", 0.8333, 0.5, 0.2222], ["C", 0.0, 0.8333, 0.2222], ["C", 0.0, 0.3333, 0.2222], ["H", 0.1667, 0.6667, 0.2444], ["H", 0.3333, 0.0, 0.2444], ["H", 0.1667, 0.1667, 0.2444], ["H", 0.3333, 0.5, 0.2444], ["H", 0.5, 0.8333, 0.2444], ["H", 0.5, 0.3333, 0.2444], ["H", 0.6667, 0.6667, 0.2444], ["H", 0.8333, 0.0, 0.2444], ["H", 0.6667, 0.1667, 0.2444], ["H", 0.8333, 0.5, 0.2444], ["H", 0.0, 0.8333, 0.2444], ["H", 0.0, 0.3333, 0.2444], ["O", 0.3375, 0.6586, 0.965], ["O", 0.7251, 0.3569, 0.8506], ["Al", 0.3341, 0.256, 0.7144], ["O", 0.158, 0.3282, 0.9656], ["Zn", 0.5629, 0.3401, 0.8323], ["O", 0.0263, 0.7255, 0.8006], ["O", 0.7873, 0.6192, 0.7228], ["O", 0.5455, 0.7139, 0.6668], ["Zn", 0.669, 0.1585, 0.9459], ["O", 0.5932, 0.7937, 0.7392], ["O", 0.6802, 0.0194, 0.6456], ["Zn", 0.5093, 0.6831, 0.9465], ["Zn", 0.6873, 0.9441, 0.8166], ["Zn", 0.3216, 0.4859, 0.622], ["O", 0.2339, 0.598, 0.7589], ["Al", 0.9602, 0.7664, 0.7309], ["Zn", 0.3271, 0.3902, 0.8445], ["O", 0.0525, 0.602, 0.8588], ["Zn", 0.2727, 0.0863, 0.8245], ["O", 0.2631, 0.7718, 0.7051], ["Zn", 0.5683, 0.6467, 0.8014], ["O", 0.3483, 0.1744, 0.6045], ["O", 0.4912, 0.7817, 0.8032], ["Zn", 0.3888, 0.8037, 0.8337], ["O", 0.2865, 0.2953, 0.9093], ["O", 0.8154, 0.6548, 0.9669], ["Zn", 0.8229, 0.8282, 0.9457], ["Zn", 0.2533, 0.1798, 0.6506], ["Zn", 0.9866, 0.4748, 0.6709], ["O", 0.3965, 0.7067, 0.8657], ["Zn", 0.1599, 0.8212, 0.6746], ["O", 0.8453, 0.6759, 0.6033], ["Zn", 0.6764, 0.6695, 0.624], ["Zn", 0.3221, 0.9925, 0.9464], ["O", 0.9944, 0.0003, 0.6025], ["O", 0.7156, 0.6734, 0.8663], ["O", 0.1815, 0.2051, 0.6919], ["Zn", 0.786, 0.9494, 0.7398], ["O", 0.6645, 0.3189, 0.9668], ["Zn", 0.8766, 0.2224, 0.7154], ["Zn", 0.5202, 0.0804, 0.7849], ["O", 0.733, 0.9487, 0.8588], ["O", 0.6706, 0.5182, 0.6475], ["Zn", 0.2963, 0.9447, 0.7243], ["O", 0.5291, 0.1751, 0.6482], ["O", 0.0057, 0.5108, 0.6024], ["O", 0.3379, 0.8194, 0.6496], ["O", 0.9581, 0.4159, 0.7997], ["Zn", 0.5196, 0.3424, 0.6256], ["Zn", 0.3488, 0.0012, 0.6272], ["O", 0.4938, 0.0047, 0.965], ["O", 0.8804, 0.9003, 0.6539], ["O", 0.9988, 0.5135, 0.9653], ["O", 0.9777, 0.1544, 0.9066], ["O", 0.468, 0.2141, 0.799], ["Zn", 0.0098, 0.8563, 0.6269], ["O", 0.9312, 0.8867, 0.7523], ["Zn", 0.653, 0.4698, 0.9489], ["O", 0.1517, 0.4736, 0.6508], ["O", 0.7082, 0.2492, 0.7141], ["O", 0.3623, 0.3817, 0.6513], ["O", 0.1526, 0.4711, 0.9103], ["Zn", 0.211, 0.8859, 0.7851], ["Zn", 0.7936, 0.4497, 0.7172], ["O", 0.2699, 0.2662, 0.7487], ["O", 0.3329, 0.1632, 0.9661], ["O", 0.9204, 0.7464, 0.916], ["O", 0.9871, 0.9934, 0.9649], ["Zn", 1.0, 0.3424, 0.6223], ["Zn", 0.1588, 0.5069, 0.9477], ["O", 0.0543, 0.6816, 0.7438], ["Zn", 0.9363, 0.8422, 0.7916], ["O", 0.6762, 0.3243, 0.6031], ["Zn", 0.855, 0.8528, 0.8482], ["Zn", 0.5076, 0.8468, 0.6273], ["Zn", 0.5636, 0.1858, 0.6864], ["Zn", 0.3244, 0.1594, 0.8897], ["O", 0.6946, 0.1675, 0.907], ["O", 0.272, 0.5358, 0.7086], ["Zn", 0.1729, 0.6715, 0.6259], ["Zn", 0.0975, 0.7736, 0.8391], ["O", 0.2991, 0.9113, 0.8248], ["Zn", 0.9805, 0.1549, 0.9461], ["O", 0.9273, 0.1556, 0.7535], ["O", 0.1716, 0.8371, 0.6031], ["O", 0.6771, 0.4622, 0.9104], ["O", 0.4934, 0.4932, 0.9654], ["Al", 0.1403, 0.3123, 0.8964], ["O", 0.8485, 0.0355, 0.7022], ["O", 0.4822, 0.464, 0.8209], ["O", 0.1634, 0.3645, 0.8614], ["O", 0.0528, 0.9144, 0.8564], ["O", 0.4793, 0.4356, 0.7097], ["O", 0.8305, 0.1652, 0.9664], ["Zn", 0.875, 0.2372, 0.7827], ["Zn", 0.0564, 0.5852, 0.7784], ["O", 0.6641, 0.8258, 0.6037], ["O", 0.1836, 0.9842, 0.6509], ["O", 0.5026, 0.5044, 0.6023], ["Zn", 0.9913, 0.6768, 0.9472], ["Zn", 0.8375, 0.0041, 0.6235], ["O", 0.0143, 0.6546, 0.6532], ["Zn", 0.7138, 0.9055, 0.6743], ["O", 0.3404, 0.6649, 0.6034], ["Al", 0.6807, 0.1755, 0.6283], ["O", 0.3727, 0.93, 0.7616], ["O", 0.5188, 0.0172, 0.6031], ["Zn", 0.0813, 0.8801, 0.8935], ["O", 0.8361, 0.3291, 0.6465], ["Al", 0.7416, 0.6406, 0.9], ["Zn", 0.8382, 0.5124, 0.6291], ["O", 0.2678, 0.988, 0.909], ["Zn", 0.378, 0.7175, 0.6811], ["O", 0.6467, 0.7188, 0.9174], ["Zn", 0.4285, 0.3405, 0.779], ["O", 0.1613, 0.8287, 0.9658], ["Zn", 0.3221, 0.3155, 0.9473], ["O", 0.3959, 0.1344, 0.7103], ["O", 0.1382, 0.0275, 0.7933], ["O", 0.0796, 0.8883, 0.7063], ["Zn", 0.4368, 0.7769, 0.7629], ["O", 0.3675, 0.2247, 0.8535], ["Zn", 0.7919, 0.0857, 0.8877], ["Zn", 0.0099, 0.0034, 0.6859], ["O", 0.9882, 0.4521, 0.7111], ["Zn", 0.1969, 0.5674, 0.8737], ["Zn", 0.5839, 0.7475, 0.8738], ["Zn", 0.0823, 0.1057, 0.7604], ["Al", 0.1582, 0.6064, 0.7247], ["O", 0.6937, 0.0995, 0.7975], ["Zn", 0.9126, 0.4545, 0.835], ["Zn", 0.316, 0.4779, 0.7445], ["O", 0.8266, 0.17, 0.6025], ["O", 0.6693, 0.8368, 0.9672], ["Zn", 0.6081, 0.6181, 0.7322], ["O", 0.1565, 0.3307, 0.6023], ["Zn", 0.704, 0.3267, 0.8886], ["Zn", 0.5414, 0.5267, 0.6742], ["O", 0.497, 0.5327, 0.7666], ["O", 0.7685, 0.8148, 0.8106], ["Zn", 0.2174, 0.3942, 0.6794]]}, "definitions": "The barrier for holes is the channel's valence edge less the insulator's, and that for electrons is the insulator's conduction edge less the channel's. By our own rule, the glass's valence edge passes over one filled level for every 20 anions, which in oxides usually puts it 0.2 to 0.7 eV under the highest, and with nitrogen can put it further. Its conduction edge passes over up to as many empty levels that are spread over fewer than ten atoms.", "run_times": ["r²SCAN and HSE06 on the channel's crystal (8 atoms): 8 s on 16 vCPUs (Intel Xeon).", "melt, quench and vibrations of the glass with PET-MAD, 6 runs (131 atoms): 2,830 to 7,394 s each on 4 vCPUs (AMD EPYC).", "r²SCAN relaxation of the glass in the DFT code, 6 runs (131 atoms): 247 to 919 s each on 16 vCPUs (AMD EPYC).", "levels of the glass in the DFT code, once with HSE06 and twice with dielectric-dependent PBE0, 6 runs (131 atoms): 426 to 666 s each on 16 vCPUs (AMD EPYC).", "melt and quench of the insulator on the channel with PET-MAD, 10 runs (309 atoms): 797 to 2,002 s each on 16 vCPUs (AMD EPYC, Intel Xeon).", "r²SCAN relaxation of the stack in the DFT code, 10 runs (405 atoms): 226 to 1,114 s each on 16 vCPUs (AMD EPYC, Intel Xeon)."]}